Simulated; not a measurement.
{"formula": "C12H10Br2N2", "space_group": "P2_1/c", "property": "orbital make-up of the electronic states", "method": {"name": "r²SCAN+rVV10, with Löwdin's projections of the states", "program": "our DFT code", "known_error": "In our tests on 61 crystals, our DFT code and VASP agreed within 0.05 eV on a centre and 1 point on a share nine times in ten, but another choice of orbitals often changes a share by 10 to 60% of itself, and typically moves a centre by 0.1 eV, or by 0.3 for an early metal's d and 0.7 for a metal's p."}, "notes": ["Our DFT code projects the states on free atoms' orbitals, made orthogonal by Löwdin's method, and our own script averages over energy, so counts and shares are approximate.", "A shell's centre is the mean energy of the middle 80% of its filled states, over all its element's atoms, and its marks are the means around their 10% and 90% points. Its count includes its share of the bonds, so a formally empty shell has one too.", "What a shell has below the lowest energy that is counted, as in the 2s bands of N, O and F, is left out, so its count can be short.", "Energies are from the valence-band top, and states are counted down to −12 eV. A shell may have gaps between its marks, so its centre is a mean and needn't be a level. Weight in a distant band can pull a mark far out, and the centre too.", "The shares of the highest filled and the lowest empty state are means over any states that are degenerate with them. Those within 0.3 eV can differ, since a flatter band nearby can outweigh that state.", "The rest of the states lies in shells that aren't named, such as most elements' outer s, or in no orbital, as between the atoms.", "These states are calculated without spin–orbit coupling, which would split Br 4p.", "The remaining notes are on the crystal's structure and ground state.", "In a crystal of molecules, the gap in r²SCAN+rVV10 was typically 35 to 45% narrower than by G₀W₀ in our tests."], "values": {"filled_shells": {"C 2p": {"electrons_per_atom": 2.8, "centre_eV": -4.67, "lower_mark_eV": -8.9, "upper_mark_eV": -1.0}, "H 1s": {"electrons_per_atom": 0.7, "centre_eV": -5.52, "lower_mark_eV": -9.5, "upper_mark_eV": -2.8}, "N 2p": {"electrons_per_atom": 3.6, "centre_eV": -3.11, "lower_mark_eV": -8.9, "upper_mark_eV": -0.4}, "Br 4p": {"electrons_per_atom": 5.1, "centre_eV": -1.8, "lower_mark_eV": -4.7, "upper_mark_eV": -0.9}}, "shares_within_0.3_eV_of_the_valence_band_top_percent": {"C 2p": 71, "N 2p": 16, "Br 4p": 7, "H 1s": 1, "the rest": 4}, "shares_within_0.3_eV_of_the_conduction_band_bottom_percent": {"C 2p": 69, "N 2p": 16, "Br 4p": 8, "H 1s": 1, "the rest": 6}, "shares_of_the_highest_filled_state_percent": {"C 2p": 79, "N 2p": 12, "Br 4p": 7, "H 1s": 1, "the rest": 2}, "shares_of_the_lowest_empty_state_percent": {"C 2p": 62, "Br 4p": 16, "N 2p": 13, "H 1s": 1, "the rest": 9}}, "structure": {"cell": {"a": 11.955, "b": 4.304, "c": 10.873, "beta": 93.65}, "sites": [["C", "4e", 0.0527, 0.0183, 0.4684], ["C", "4e", 0.0568, 0.2086, 0.3647], ["C", "4e", 0.1565, 0.2676, 0.8071], ["C", "4e", 0.2376, 0.6176, 0.9588], ["C", "4e", 0.2488, 0.065, 0.3543], ["C", "4e", 0.3328, 0.6937, 0.5121], ["H", "4e", 0.0178, 0.667, 0.6682], ["H", "4e", 0.1625, 0.1206, 0.7266], ["H", "4e", 0.3044, 0.4872, 0.5579], ["H", "4e", 0.3283, 0.075, 0.3119], ["H", "4e", 0.3948, 0.6396, 0.4462], ["N", "4e", 0.1421, 0.6392, 0.0153], ["Br", "4e", 0.4189, 0.5738, 0.1454]], "relaxed_in": "r²SCAN+rVV10", "starting_structure": "a measured one from the Crystallography Open Database"}, "ground_state": {"method": "r²SCAN+rVV10", "program": "our DFT code", "energy_above_hull_meV_per_atom": 289, "magnetic_order": "none"}, "run_times": {"this_property": ["Our DFT code, r²SCAN+rVV10 single point with density of states (52 atoms, 54 k-points, 325-point k-mesh for the density of states): 72 s on 16 vCPUs (AMD EPYC)."]}}